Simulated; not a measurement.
{"formula": "NaLaNb4O12", "space_group": "I4/mmm", "property": "Bader charges", "method": {"name": "r²SCAN, with Bader's analysis of the density", "program": "our DFT code", "known_error": "In our tests on over 100 crystals, our DFT code's and VASP's mean charges of an element differed by 0.01 e in the median, and by about 0.3 e at most, in perchlorates, where our DFT code's match a calculation with all the electrons."}, "notes": ["Sites are numbered by element in the order of the structure's list, and are given only where an element's atoms differ by 0.05 e or more.", "A Bader charge is not an oxidation state: in a salt it's usually smaller, and in an alloy it also counts how the atoms share the space.", "Our own script averages the atoms' charges, and gives any maximum of the density on a bond between two like atoms of a non-metal or metalloid to those atoms.", "The remaining notes are on the crystal's structure and ground state.", "The gap in r²SCAN is typically 20 to 30% too narrow, by our tests."], "values": {"mean_charges_e": {"Na": 0.91, "La": 2.21, "Nb": 2.93, "O": -1.24}, "charges_of_unlike_sites_e": {"O1": -1.31, "O2": -1.15, "O3": -1.24}, "mean_basin_volumes_Å3": {"Na": 8.5, "La": 17.1, "Nb": 9.0, "O": 14.7}}, "structure": {"cell": {"a": 5.545, "c": 15.885}, "sites": [["Na", "2a", 0, 0, 0], ["La", "2b", 0, 0, 0.5], ["Nb", "8g", 0, 0.5, 0.1296], ["O", "4c", 0, 0.5, 0], ["O", "4d", 0, 0.5, 0.25], ["O", "16m", 0.2444, 0.2444, 0.3849]], "relaxed_in": "r²SCAN", "starting_structure": "a calculated one from the Materials Project"}, "ground_state": {"method": "r²SCAN", "program": "our DFT code", "energy_above_hull_meV_per_atom": 35, "magnetic_order": "none"}, "notes_on_the_results": {"notes": ["The basins leave out 3% of the cell, where the density is under 0.001 electrons per bohr³."]}, "run_times": {"this_property": ["Our DFT code, r²SCAN single point with Bader charges (18 atoms, 147 k-points): 47 s on 4 vCPUs (Intel Xeon)."]}}